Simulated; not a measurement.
{"formula": "K3Si(NO3)F6", "space_group": "P6_3/mmc", "property": "large polarons", "method": {"name": "r²SCAN, by Fröhlich's model and Feynman's solution of it, from the band masses, the Born charges and the vibrations at Γ", "program": "dft", "known_error": "In our tests on six simple semiconductors and halides, the electrons' coupling lay within 20% of the value that follows from measurements in five (listed by Devreese, arXiv:cond-mat/0004497) and was half of it in CuCl (whose measured phonon we took from memory), and holes, edges of d or f bands and compounds of Pb, Bi or Po weren't tested."}, "notes": ["Masses are in electron masses, at the polar phonons' energy from each band edge, and α is the Fröhlich coupling. The model leaves out short-range forces, which can trap a carrier whatever its α.", "The remaining notes are on the crystal's structure and ground state.", "The gap in r²SCAN is typically 20 to 30% too narrow, by our tests."], "structure": {"cell": {"a": 5.588, "c": 14.282}, "sites": [["K", "2b", 0, 0, 0.25], ["K", "4f", "1/3", "2/3", 0.5902], ["Si", "2a", 0, 0, 0], ["N", "2c", "1/3", "2/3", 0.25], ["O", "6h", 0.4629, 0.9258, 0.25], ["F", "12k", 0.1431, 0.2862, 0.0684]], "relaxed_in": "r²SCAN", "starting_structure": "a calculated one from the Materials Project"}, "values": {"electron_frohlich_coupling": 14.8, "electron_polaron_binding_meV": null, "electron_polaron_mass_m_e": null, "hole_frohlich_coupling": null, "hole_polaron_binding_meV": null, "hole_polaron_mass_m_e": null, "mean_longitudinal_polar_phonon_meV": 36}, "ground_state": {"method": "r²SCAN", "program": "dft", "energy_above_hull_meV_per_atom": 0, "magnetic_order": "none"}, "notes_on_the_results": {"notes": ["ε∞ is 2.04 and ε₀ is 5.80, and 1/ε∞ − 1/ε₀, as a mean over directions, is 0.317. The longitudinal polar modes that screen most lie between 20 and 99 meV. One mean stands for them only roughly.", "Electrons, at Γ: the conductivity mass is 5.8, and α uses ⟨√m⟩² = 4.8. Summed over the polar modes, α is 14.78, and with a mean phonon of 35 meV the length √(ħ/2mω) is 4.7 Å. The polaron is bound by 916 meV, and its mass is 4300. The polaron's binding and mass count as no value, since so strongly coupled a carrier may well trap itself and hop, which a large polaron's model doesn't describe.", "Holes, at Γ: by our interpolation, one of their bands is flat, or curves the other way, in some direction, so no mass is given, and the model isn't applied.", "Each band within 0.12 eV of an edge is calculated out to 0.4 Å⁻¹ from it, and interpolated smoothly between the calculated directions. The conductivity mass is from the carriers' mean squared speed in those bands, by Boltzmann's weights. Their kT is set to two fifths of the phonons' energy, so that a parabolic band's current would be carried at that energy.", "For the coupling and the range of masses, a band is taken as a parabola in each direction, which understates α and the polaron's mass where it flattens further out. Where it doesn't reach the phonons' energy, the parabola is fitted where it comes nearest to that, and is rough. In the coupling, a split-off band counts by its Boltzmann factor at 300 K, or is left out if it's over 0.04 eV away and flat in some direction. A polaron's mass is the conductivity mass times the factor that Feynman's whole solution gives for the ellipsoid that best fits its band."]}, "run_times": {"this_property": ["r²SCAN DFPT Γ-point phonons, permittivity and Born charges with their ground state (28 atoms, 32 k-points, further k-points of its own for the field's response): 52 s on 16 vCPUs (AMD EPYC).", "r²SCAN single point with band energies (28 atoms, 32 k-points, bands at 42 k-points): 12 s on 16 vCPUs (AMD EPYC).", "r²SCAN single point with band energies (28 atoms, 32 k-points, bands at 169 k-points): 2.8 min on 4 vCPUs (Intel Xeon).", "Together these used 28 vCPU-minutes."]}}